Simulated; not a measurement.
{"formula": "Na3V5O14", "space_group": "P31m", "property": "spin–orbit splittings at the band edges", "method": {"name": "r²SCAN with spin–orbit coupling", "program": "dft", "known_error": "In our tests on 11 semiconductors with no atom heavier than tellurium, r²SCAN's split-off energies were typically 5% under the measured ones (in Carrier and Wei, arXiv:cond-mat/0403409), while its gaps are usually too narrow, and its spin splittings have had only one test against measurement (Sakano et al., arXiv:1205.3005)."}, "notes": ["The bands, and so the gap, were made self-consistent with spin–orbit coupling, with no atom moved.", "The remaining notes are on the crystal's structure and ground state.", "In a chromate or an alkali metal's vanadate, the gap in r²SCAN can be too wide, as four were by 15 to 23% in our tests."], "structure": {"cell": {"a": 8.621, "c": 4.78}, "sites": [["Na", "3c", 0.4094, 0, 0], ["V", "2b", "1/3", "2/3", 0.4016], ["V", "3c", 0.775, 0, 0.3899], ["O", "2b", "1/3", "2/3", 0.7421], ["O", "3c", 0.172, 0, 0.2971], ["O", "3c", 0.7667, 0, 0.7223], ["O", "6d", 0.1666, 0.7027, 0.2709]], "relaxed_in": "r²SCAN", "starting_structure": "a guess, made by putting other elements into another crystal's structure, and relaxing or resizing it with learned potentials"}, "values": {"r²SCAN_gap_without_the_coupling_eV": 2.52, "r²SCAN_gap_with_the_coupling_eV": 2.51, "valence_top_at": "L", "conduction_bottom_at": "Γ", "valence_spin_splitting_meV": 0, "valence_spin_splitting_coefficient_α_eV_Å": "under 0.05", "conduction_spin_splitting_meV": 0, "conduction_spin_splitting_coefficient_α_eV_Å": "under 0.05"}, "ground_state": {"method": "r²SCAN", "program": "dft", "energy_above_hull_meV_per_atom": 51, "magnetic_order": "none"}, "notes_on_the_results": {"notes": ["Without the coupling, neither edge is a threefold level that lies clear of the other bands, so no split-off energy is given.", "Spins at the valence edge: the band's two branches lie within 1 meV of each other. Near L they have no splitting that is linear in k, or one with a coefficient under 0.05 eV Å. The fit gives about 0.019, which is too small to be resolved here.", "Spins at the conduction edge: the band's two branches lie within 1 meV of each other. Near Γ they have no splitting that is linear in k, or one with a coefficient under 0.05 eV Å."]}, "run_times": {"this_property": ["r²SCAN+SOC single point with band energies (22 atoms, 45 k-points, with a search for the band edges over many further k-points): 74 s on 16 vCPUs (Intel Xeon)."]}}